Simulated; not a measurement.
{"material": "amorphous SiO₂/largely crystalline HfO₂ with an oxide layer of 75% B and 25% Hg", "family": "dipole layers between amorphous silica and largely crystalline hafnia", "design": {"dopant": "Hg", "codopant": "B", "share": 75}, "added_cations_1e14_per_cm2": {"B": 5.44, "Hg": 1.81}, "method": "Learned potentials made this structure. NEP89 quenched the two films, and PET-MAD relaxed them, and then, with every mass set to 25 u, melted the middle of the stack at 5000 K, held it at 3200 K for 4.5 ps, cooled it to 1400 K in 9 ps and then to 100 K, and relaxed it. r²SCAN at 500 eV (PAW, Γ point, dipole correction) then relaxed it for up to 12 steps, towards 0.12 eV/Å. Atoms tagged 0 stayed where the potentials put them, and those tagged 2 moved as one body. The undoped stacks' and crystalline oxides' values were calculated beforehand in the DFT code, with the same PAW files. A threshold shift is the vacuum step of a blank, which is the same stack with a layer of HfO₂, less this stack's.", "check_against_measurements": "This method missed its check: for six elements, differences between mean shifts were 0.32 V off, where 0.25 was allowed and predicting no change gives 0.44. That supports a large change's direction, and not its size. The other quantities are unchecked. No measured shift was compared for B. No measured shift was compared for Hg.", "limits": "There is no silicon channel, gate metal or fixed charge, and the layer was put at the interface by hand. The potentials have no explicit long-range electrostatics. PET-MAD's energies favour large dipoles more than r²SCAN's do, so it probably exaggerates differences between layers. The slab's free faces can set its gap. The melt's height is fixed by an assumed volume for each oxide, which the added thickness mostly repeats.", "note": "This is one small glass. Its step scatters from glass to glass by 0.6 to 1.2 V, depending on the layer, so only the mean of many is a prediction. A state's shares are as the DFT code divides it among the atoms, and another division would give other shares.", "zero_of_the_shifts": "The blank only adds HfO₂ to HfO₂, which should shift nothing, yet its vacuum step lies 0.26 ± 0.05 V from that of the stack with no layer, for an unknown cause. So the zero of these shifts is unsure by about that much, and those from the blank were mostly more negative than the measured ones.", "threshold_shift_of_all_cells_V": {"mean": -0.563, "standard_error": 0.1, "cells": 96, "mean_from_the_stack_with_no_layer": -0.303}, "r2SCAN": {"vacuum_step_hafnia_less_silica_eV": -0.195, "slab_gap_eV": 1.063, "highest_filled_state_shares": {"O": 0.95, "Si": 0.0, "Hf": 0.05, "Hg": 0.0, "B": 0.0}, "lowest_empty_state_shares": {"O": 0.46, "Si": 0.03, "Hf": 0.0, "Hg": 0.49, "B": 0.02}, "threshold_shift_V": -1.174, "largest_force_left_eV_per_angstrom": 1.042, "dopants": {"B": {"effective_coordination_number": 2.79, "oxygen_bond_angstrom": 1.35, "share_of_its_oxygens_on_Si": 0.2, "share_of_its_oxygens_on_Hf": 0.8}, "Hg": {"effective_coordination_number": 3.6, "oxygen_bond_angstrom": 2.245, "share_of_its_oxygens_on_Si": 0.83, "share_of_its_oxygens_on_Hf": 0.0}}, "Si_O_Si_bridges": 42, "oxygens_on_one_Si": 12, "O_O_bonds": 0}, "structure_from_the_learned_potentials": {"cell_angstrom": [10.5, 10.5, 29.0], "elements": "O O Si O O O O Si Si O O Si O O O Si O O Si Si Si O O Si O O O Si O O Si Si O O O O O Si Si O O O Si Si O O Si O O Si O O O O O O O O O Si O Si Si O O O O Si Si O O Si Hf O O O Hf Hf O O O Hf O Hf O Hf Hf O O Hf Hf O O O O Hf O O O O Hf Hf O Hf Hf O O O O O O O O O Hf Hf Hf Hf O O O O O Hf O O Hf O O O O Hf O O O Hf Hf O O O Hf O O O Hg B O O O O O Hg O B O B B O B B O O O", "tags": "1000101110101100011011011111001100111011010100010001010111100101000010001122121211112122222221222112121221121122111212221221111111121222112212211111111111111111111", "positions_angstrom": [[9.148, 2.163, 11.104], [0.514, 7.755, 8.2], [7.578, 5.099, 6.238], [5.448, 2.96, 7.593], [2.59, 1.744, 16.08], [6.96, 9.418, 6.021], [10.129, 10.245, 11.249], [7.582, 2.54, 11.511], [2.591, 0.564, 9.667], [1.35, 4.02, 5.654], [3.795, 10.218, 14.938], [0.034, 3.964, 6.638], [1.191, 1.401, 9.966], [4.972, 3.525, 14.702], [3.249, 5.728, 5.884], [6.077, 6.374, 8.492], [7.47, 6.648, 5.665], [9.976, 6.13, 10.054], [10.108, 1.069, 10.311], [3.808, 7.034, 6.648], [5.681, 4.64, 10.778], [7.137, 3.93, 10.82], [5.039, 7.69, 5.82], [8.824, 9.406, 11.783], [1.095, 7.688, 11.348], [7.749, 9.654, 10.606], [6.611, 1.425, 10.839], [3.855, 5.358, 13.175], [6.71, 7.757, 7.925], [0.316, 5.029, 7.83], [6.592, 0.066, 9.954], [6.476, 2.945, 14.542], [4.504, 6.445, 8.022], [2.979, 3.756, 7.725], [7.237, 2.746, 13.096], [3.078, 0.025, 11.117], [10.437, 5.777, 12.751], [4.164, 3.02, 8.55], [10.235, 6.798, 11.536], [8.442, 9.891, 13.28], [4.05, 3.232, 5.402], [2.046, 6.105, 9.503], [5.555, 2.891, 5.986], [2.912, 0.153, 16.172], [9.461, 0.794, 8.832], [3.743, 1.508, 8.958], [9.966, 0.881, 7.303], [5.237, 9.75, 10.034], [0.534, 10.145, 6.99], [2.902, 4.169, 6.134], [2.411, 9.718, 8.73], [6.007, 6.08, 10.072], [6.595, 4.036, 5.474], [5.072, 4.71, 12.272], [0.008, 2.388, 7.026], [9.048, 7.822, 11.869], [4.952, 9.164, 12.593], [2.909, 5.985, 12.024], [3.594, 7.99, 10.558], [0.559, 6.25, 8.841], [9.084, 4.483, 6.073], [4.235, 9.325, 11.219], [1.488, 8.949, 7.644], [4.592, 3.844, 9.868], [8.576, 0.774, 6.493], [6.12, 1.372, 5.811], [6.996, 5.216, 7.774], [7.029, 0.372, 6.747], [2.448, 6.944, 10.846], [2.605, 8.134, 6.758], [6.599, 0.377, 8.372], [6.583, 7.89, 6.301], [3.248, 3.582, 15.736], [8.701, 7.321, 17.683], [6.616, 5.426, 23.59], [1.697, 0.178, 21.784], [1.986, 5.582, 18.162], [2.808, 8.925, 22.066], [0.371, 2.355, 19.39], [9.474, 3.676, 21.586], [2.969, 5.294, 19.948], [0.665, 5.67, 14.596], [1.553, 9.592, 16.248], [9.209, 3.736, 19.376], [4.174, 1.928, 23.555], [1.907, 8.898, 18.417], [0.222, 0.175, 23.172], [4.227, 0.179, 21.59], [9.423, 1.928, 23.546], [2.811, 1.928, 22.075], [8.058, 5.425, 22.062], [9.421, 5.431, 23.542], [6.618, 8.921, 23.591], [2.776, 1.957, 19.809], [1.365, 1.926, 23.598], [5.473, 0.172, 23.175], [4.225, 3.675, 21.591], [5.743, 8.992, 19.765], [9.565, 6.307, 15.633], [6.944, 3.674, 21.784], [4.48, 3.774, 19.494], [5.472, 7.173, 23.169], [0.33, 8.912, 19.744], [5.472, 3.674, 23.176], [8.06, 1.925, 22.068], [1.662, 4.872, 16.296], [6.262, 0.065, 17.802], [1.695, 3.676, 21.785], [5.385, 2.013, 19.486], [5.598, 5.336, 19.586], [9.472, 7.175, 21.579], [6.944, 0.174, 21.781], [6.428, 1.529, 15.273], [8.392, 5.46, 20.004], [7.217, 8.817, 18.252], [0.22, 3.676, 23.174], [7.702, 0.872, 16.585], [2.808, 5.428, 22.069], [1.364, 5.428, 23.592], [9.476, 0.18, 21.584], [8.152, 2.822, 17.51], [4.222, 7.173, 21.585], [6.617, 1.922, 23.595], [4.7, 0.173, 19.331], [3.506, 10.277, 17.666], [8.455, 1.897, 20.007], [9.834, 0.305, 19.54], [9.405, 1.515, 15.39], [0.784, 7.234, 18.012], [3.163, 9.034, 19.962], [8.9, 10.342, 17.932], [0.219, 7.175, 23.166], [0.242, 5.115, 19.152], [1.691, 7.176, 21.774], [4.174, 8.924, 23.541], [8.058, 8.925, 22.061], [9.771, 7.102, 19.461], [7.461, 3.943, 15.444], [6.942, 7.175, 21.773], [1.366, 8.923, 23.591], [4.769, 7.152, 19.377], [9.424, 8.926, 23.536], [4.173, 5.428, 23.546], [1.265, 0.439, 18.703], [4.221, 8.287, 14.515], [1.556, 1.666, 19.264], [3.666, 4.114, 17.647], [2.654, 4.52, 13.975], [10.465, 3.645, 14.609], [1.387, 7.58, 14.905], [8.508, 5.028, 17.312], [1.597, 1.107, 13.211], [4.488, 6.319, 14.292], [8.916, 6.274, 16.793], [7.97, 9.609, 15.592], [7.996, 3.914, 16.683], [9.967, 2.548, 14.945], [10.188, 9.223, 14.743], [0.844, 8.762, 15.273], [8.854, 9.556, 14.565], [8.34, 8.736, 19.939], [5.963, 7.408, 17.82], [3.23, 7.226, 18.061]]}, "structure_after_r2SCAN": {"cell_angstrom": [10.5, 10.5, 29.0], "elements": "O O Si O O O O Si Si O O Si O O O Si O O Si Si Si O O Si O O O Si O O Si Si O O O O O Si Si O O O Si Si O O Si O O Si O O O O O O O O O Si O Si Si O O O O Si Si O O Si Hf O O O Hf Hf O O O Hf O Hf O Hf Hf O O Hf Hf O O O O Hf O O O O Hf Hf O Hf Hf O O O O O O O O O Hf Hf Hf Hf O O O O O Hf O O Hf O O O O Hf O O O Hf Hf O O O Hf O O O Hg B O O O O O Hg O B O B B O B B O O O", "tags": "1000101110101100011011011111001100111011010100010001010111100101000010001122121211112122222221222112121221121122111212221221111111121222112212211111111111111111111", "positions_angstrom": [[9.192, 2.049, 11.147], [0.514, 7.755, 8.2], [7.578, 5.099, 6.238], [5.448, 2.96, 7.593], [2.434, 1.276, 15.948], [6.96, 9.418, 6.021], [10.307, 10.147, 11.15], [7.613, 2.434, 11.516], [2.584, 0.58, 9.619], [1.35, 4.02, 5.654], [3.406, 9.737, 14.754], [0.034, 3.964, 6.638], [1.212, 1.428, 9.953], [4.978, 3.004, 14.63], [3.249, 5.728, 5.884], [6.077, 6.374, 8.492], [7.47, 6.648, 5.665], [9.953, 6.176, 10.025], [10.15, 1.039, 10.284], [3.808, 7.034, 6.648], [5.751, 4.567, 10.759], [7.191, 3.818, 10.786], [5.039, 7.69, 5.82], [8.945, 9.356, 11.669], [1.162, 7.596, 11.452], [7.899, 9.607, 10.48], [6.646, 1.308, 10.858], [3.926, 5.104, 13.178], [6.71, 7.757, 7.925], [0.316, 5.029, 7.83], [6.658, -0.01, 9.93], [6.522, 2.548, 14.541], [4.504, 6.445, 8.022], [2.979, 3.756, 7.725], [7.289, 2.58, 13.087], [3.107, -0.022, 11.048], [10.476, 5.569, 12.629], [4.164, 3.02, 8.55], [10.249, 6.694, 11.543], [8.639, 9.95, 13.131], [4.05, 3.232, 5.402], [1.991, 5.978, 9.584], [5.555, 2.891, 5.986], [2.733, -0.297, 16.158], [9.461, 0.794, 8.832], [3.743, 1.508, 8.958], [9.966, 0.881, 7.303], [5.356, 9.596, 10.095], [0.534, 10.145, 6.99], [2.902, 4.169, 6.134], [2.411, 9.718, 8.73], [6.041, 6.029, 10.074], [6.595, 4.036, 5.474], [5.155, 4.561, 12.257], [0.008, 2.388, 7.026], [9.117, 7.779, 11.883], [4.467, 8.867, 12.605], [3.089, 6.018, 12.116], [3.518, 7.918, 10.322], [0.559, 6.25, 8.841], [9.084, 4.483, 6.073], [4.202, 9.165, 11.104], [1.488, 8.949, 7.644], [4.608, 3.829, 9.865], [8.576, 0.774, 6.493], [6.12, 1.372, 5.811], [6.996, 5.216, 7.774], [7.029, 0.372, 6.747], [2.507, 6.819, 10.87], [2.605, 8.134, 6.758], [6.599, 0.377, 8.372], [6.583, 7.89, 6.301], [3.226, 3.086, 15.59], [8.82, 6.716, 17.549], [6.81, 4.793, 23.448], [1.891, -0.455, 21.642], [2.114, 4.967, 18.057], [3.002, 8.292, 21.924], [0.557, 1.754, 19.218], [9.667, 3.043, 21.444], [3.172, 4.699, 19.791], [0.708, 5.211, 14.463], [1.421, 9.096, 16.241], [9.414, 3.106, 19.297], [4.367, 1.295, 23.412], [2.036, 8.25, 18.315], [0.415, -0.459, 23.029], [4.421, -0.454, 21.448], [9.616, 1.294, 23.403], [3.004, 1.294, 21.933], [8.252, 4.792, 21.92], [9.614, 4.797, 23.399], [6.811, 8.288, 23.448], [2.94, 1.274, 19.654], [1.558, 1.293, 23.456], [5.666, -0.461, 23.033], [4.418, 3.042, 21.449], [5.89, 8.381, 19.625], [9.592, 5.781, 15.443], [7.137, 3.04, 21.641], [4.629, 3.152, 19.349], [5.665, 6.54, 23.026], [0.507, 8.266, 19.63], [5.665, 3.041, 23.034], [8.253, 1.292, 21.926], [1.679, 4.366, 16.123], [6.352, -0.576, 17.59], [1.888, 3.043, 21.643], [5.52, 1.379, 19.3], [5.764, 4.687, 19.35], [9.665, 6.541, 21.437], [7.138, -0.459, 21.639], [6.611, 1.083, 15.149], [8.561, 4.84, 19.849], [7.329, 8.213, 18.158], [0.413, 3.042, 23.032], [7.792, 0.372, 16.553], [3.002, 4.794, 21.926], [1.557, 4.795, 23.45], [9.669, -0.454, 21.441], [8.174, 2.275, 17.446], [4.416, 6.54, 21.442], [6.81, 1.289, 23.452], [4.81, -0.446, 19.204], [3.586, 9.717, 17.445], [8.644, 1.252, 19.855], [9.967, -0.353, 19.411], [9.576, 1.179, 15.38], [0.901, 6.602, 17.861], [3.336, 8.424, 19.795], [8.986, 9.759, 17.79], [0.413, 6.542, 23.024], [0.445, 4.509, 19.106], [1.884, 6.543, 21.632], [4.368, 8.29, 23.399], [8.252, 8.291, 21.918], [9.914, 6.466, 19.343], [7.419, 3.552, 15.497], [7.136, 6.542, 21.631], [1.559, 8.289, 23.448], [4.912, 6.507, 19.233], [9.617, 8.293, 23.394], [4.366, 4.795, 23.404], [1.399, -0.2, 18.55], [4.186, 7.808, 14.699], [1.707, 1.023, 19.118], [3.694, 3.471, 17.481], [2.717, 4.175, 13.787], [10.56, 3.178, 14.237], [1.363, 7.165, 14.796], [8.862, 4.394, 17.183], [2.107, -0.98, 12.942], [4.556, 5.865, 14.438], [9.063, 5.693, 16.668], [8.282, 9.254, 15.361], [8.09, 3.392, 16.659], [10.066, 2.169, 14.803], [10.462, 9.022, 14.361], [0.876, 8.35, 15.174], [9.079, 9.416, 14.327], [8.53, 8.151, 19.79], [6.093, 6.811, 17.672], [3.362, 6.606, 17.911]]}, "run_times": ["melt and quench of 2 cells with the learned potential PET-MAD, 64 runs (163 atoms): 2,008 to 6,392 s each on 4 vCPUs (AMD EPYC, Intel Xeon).", "r²SCAN relaxation, 120 runs (163 atoms): 135 to 1,587 s each on 16 vCPUs (AMD EPYC, Intel Xeon).", "HSE06 single point, 3 runs (163 atoms): 745 to 1,022 s each on 16 vCPUs (Intel Xeon)."]}